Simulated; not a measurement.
{"material": "amorphous La₆₁Hf₂₀Sr₁₉ oxide", "family": "amorphous high-κ oxides", "design": {"base": "La", "second": "Hf", "second_percent": 20, "third": "Sr", "third_percent": 19, "fourth": null, "fourth_percent": 0, "nitrogen": 0}, "nominal_atomic_percent": {"Hf": 7.98, "La": 24.35, "O": 60.08, "Sr": 7.58}, "method": "The learned potential PET-MAD-S 1.6 cooled 6 melts of about 99 atoms (starting temperature 4100 to 4500 K) at 91 to 99 K/ps, with its pressure corrected to DFT's, to 45% of their starting temperature, and then to 300 K in a few ps. r²SCAN+rVV10 then relaxed each glass's atoms and volume at 0 K. Springs kept the hot anions from pairing. So fast a quench leaves more disorder than a real glass has, and the composition may really crystallise or unmix. VASP then calculated the cells in r²SCAN+rVV10 at one k-point, without spin. A cell counts as relaxed if no force is over 0.15 eV/Å. A learned potential proposes how the ions follow a strain or a field, and directions in which it slides are pinned. That can leave one cell's modulus a fifth too high. The moduli are Voigt's averages, an upper bound. Neighbours are counted within 1.32 times the cation's usual distance to its three nearest anions, and their means are over the cations. The mean bond length averages each kind of bond's median. The formation energy is from the elements' crystals and molecules, whose runs had their own cutoff and k-meshes, with no correction. The electrons' responses are plain r²SCAN's. The spectrum is of independent electrons on a finer mesh, with the empty bands raised by HSE06's shift. Tauc's line is fitted where α is 30,000 to 200,000 per cm, and no gap is given where it ends well below the cells' lowest transitions. The index is at 633 nm, from ε∞ in a finite field, with that spectrum's dispersion.", "check_against_measurements": {"summary": "Against measurements on dense films and bulk glasses of oxides and oxynitrides, this method's mean error, and its root-mean-square error in a change, were: density 1% low and 5% (45 cases); Young's modulus 18% low and 21% (29 cases); index 1% high and 3% (34 cases); dielectric constant κ 3% low and 37% (76 cases); Tauc gap 13% low and 23% (31 cases, and 1 with no value). Over amorphous materials of all sorts, they were 1% high and 2% for 50 bond lengths, and 1% high and 13% for 53 coordination numbers. No formation energy or thermal conductivity was compared.", "properties": {"density": {"bar": "met", "least_change_taken_as_resolved": "12%"}, "Young's modulus": {"bar": "missed, with an error in a change of 21% (23% among films), against a bar of 11% and 64% for predicting no change", "least_change_taken_as_resolved": "26%"}, "refractive index": {"bar": "missed, with an error in a change of 4.1% among films, against a bar of 3.5% and 19% for predicting no change", "least_change_taken_as_resolved": "7%"}, "dielectric constant κ": {"bar": "missed, with an error in a change of 37% (45% among films), against a bar of 15% and 90% for predicting no change", "least_change_taken_as_resolved": "57%"}, "Tauc gap": {"bar": "missed, with an error in a change of 23%, against a bar of 9% and 39% for predicting no change", "least_change_taken_as_resolved": "26%"}, "mean bond length": {"bar": "missed, with an error in a change of 2.7% among films, against a bar of 2% and 22% for predicting no change", "least_change_taken_as_resolved": "4%"}, "mean coordination number": {"bar": "missed, with an error in a change of 13% (15% among films), against a bar of 10% and 69% for predicting no change", "least_change_taken_as_resolved": "17%"}}}, "known_limit": "In the comparison with measurements, five of nine films with much La or Zr had a calculated κ of 1.6 to 1.8 times the measured one, though two of LaLuO₃ had a third too little. So a rise in κ that comes from adding either may not be real.", "density_g_per_cm3": {"mean": 6.461, "standard_error": 0.044, "cells": 6}, "youngs_modulus_gpa": {"mean": 78.216, "standard_error": 2.696, "cells": 6}, "refractive_index": {"mean": 2.028, "standard_error": 0.01, "cells": 4}, "static_dielectric_constant": {"mean": 24.017, "standard_error": 1.773, "cells": 4}, "tauc_gap_ev": {"mean": 4.994, "standard_error": 0.026, "cells": 4}, "mean_coordination": {"mean": 6.224, "standard_error": 0.04, "cells": 6}, "mean_bond_length_angstrom": {"mean": 2.406, "standard_error": 0.004, "cells": 6}, "formation_energy_ev_per_atom": {"mean": -3.595, "standard_error": 0.006, "cells": 6}, "reuss_lower_bound_on_youngs_modulus_gpa": 59.655, "neighbours": {"Hf": {"O": {"number": 5.646, "median_distance_angstrom": 2.076}}, "La": {"O": {"number": 6.417, "median_distance_angstrom": 2.461}}, "O": {"Hf": {"number": 0.759, "median_distance_angstrom": 2.076}, "La": {"number": 2.588, "median_distance_angstrom": 2.461}, "Sr": {"number": 0.784, "median_distance_angstrom": 2.546}}, "Sr": {"O": {"number": 6.222, "median_distance_angstrom": 2.546}}}, "spectrum": {"note": "Near and below the gap it includes the defect states that so fast a quench leaves.", "photon_energy_ev": [4.0, 4.5, 5.0, 5.5, 6.0, 6.5, 7.0, 7.5, 8.0], "epsilon_2": [0.0, 0.0, 0.046, 0.351, 1.125, 2.553, 4.163, 4.857, 4.662]}, "notes_on_the_results": {"remarks": ["HSE06's highest filled and lowest empty levels at Γ, which may be a defect's, lie 4.75, 4.70, 4.71, 4.74 eV apart in the cells. It puts the six levels on each side of the gap 1.08 eV further apart, on average, than r²SCAN does.", "Tauc's line is fitted to the cells' mean r²SCAN spectrum of independent electrons, raised by that much, where α is 30,000 to 200,000 cm⁻¹. α first reaches 10,000 cm⁻¹ at 5.20 eV and 100,000 cm⁻¹ at 5.90 eV.", "The cells' own indices are 2.044, 2.003, 2.044, 2.022, and those cells' mean density is 6.485 g/cm³."]}, "run_times": ["melt and quench on the learned potential PET-MAD-S 1.6 (with VASP's single points, to correct its pressure), 6 runs (98 to 100 atoms): 9,315 to 23,705 s each on 4 vCPUs (AMD EPYC).", "r²SCAN+rVV10 relaxation in VASP, 6 runs (98 to 100 atoms): 847 to 4,164 s each on 16 vCPUs (AMD EPYC, Intel Xeon).", "r²SCAN response to a field in VASP, 4 runs (98 to 100 atoms): 1,720 to 3,802 s each on 16 vCPUs (AMD EPYC, Intel Xeon).", "r²SCAN+rVV10 force constants in VASP, 4 runs (98 to 100 atoms): 1,375 to 3,470 s each on 16 vCPUs (AMD EPYC, Intel Xeon).", "r²SCAN+rVV10 elastic constants in VASP, 6 runs (98 to 100 atoms): 2,058 to 4,264 s each on 16 vCPUs (AMD EPYC, Intel Xeon).", "HSE06 levels in VASP, 4 runs (98 to 100 atoms): 380 to 560 s each on 16 vCPUs (AMD EPYC, Intel Xeon).", "r²SCAN optical spectrum in VASP, 4 runs (98 to 100 atoms): 1,429 to 2,202 s each on 16 vCPUs (AMD EPYC, Intel Xeon)."]}